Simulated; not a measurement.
{"material": "amorphous SiO₂/largely crystalline HfO₂ with an oxide layer of 75% Dy and 25% Cs", "family": "dipole layers between amorphous silica and largely crystalline hafnia", "design": {"dopant": "Dy", "codopant": "Cs", "share": 25}, "added_cations_1e14_per_cm2": {"Cs": 1.81, "Dy": 5.44}, "method": "Learned potentials made this structure. NEP89 quenched the two films, and PET-MAD relaxed them, and then, with every mass set to 25 u, melted the middle of the stack at 5000 K, held it at 3200 K for 4.5 ps, cooled it to 1400 K in 9 ps and then to 100 K, and relaxed it. r²SCAN in our DFT code at 500 eV (PAW, Γ point, dipole correction) then relaxed it for up to 12 steps, towards 0.12 eV/Å. Atoms tagged 0 stayed where the potentials put them, and those tagged 2 moved as one body. The undoped stacks' and crystalline oxides' values were calculated beforehand in our DFT code, with the same PAW files. A threshold shift is the vacuum step of a blank, which is the same stack with a layer of HfO₂, less this stack's. The learned potential is poor for open 4f shells, so it melted Y in place of Dy, and only the DFT relaxation tells the two apart. There Dy is trivalent, with its 4f electrons held in the core, so their levels are left out of the gap.", "check_against_measurements": "This method missed its check: for six elements, differences between mean shifts were 0.32 V off, where 0.25 was allowed and predicting no change gives 0.44. That supports a large change's direction, and not its size. The other quantities are unchecked. No measured shift was compared for Cs. Measured with Dy alone, in other stacks: about −0.25 V from a 1 nm cap, of which an unknown share reached the interface (Van Elshocht et al., Journal of Vacuum Science and Technology B 27, 209, 2009).", "limits": "There is no silicon channel, gate metal or fixed charge, and the layer was put at the interface by hand. The potentials have no explicit long-range electrostatics. PET-MAD's energies favour large dipoles more than r²SCAN's do, so it probably exaggerates differences between layers. The slab's free faces can set its gap. The melt's height is fixed by an assumed volume for each oxide, which the added thickness mostly repeats.", "note": "This is one small glass. Its step scatters from glass to glass by 0.6 to 1.2 V, depending on the layer, so only the mean of many is a prediction. A state's shares are as our DFT code divides it among the atoms, and another division would give other shares.", "caution": "Some of these results are doubtful; see the notes after them.", "zero_of_the_shifts": "The blank only adds HfO₂ to HfO₂, which should shift nothing, yet its vacuum step lies 0.26 ± 0.05 V from that of the stack with no layer, for an unknown cause. So the zero of these shifts is unsure by about that much, and those from the blank were mostly more negative than the measured ones.", "threshold_shift_of_all_cells_V": {"mean": -0.76, "standard_error": 0.079, "cells": 125, "mean_from_the_stack_with_no_layer": -0.489}, "r2SCAN": {"vacuum_step_hafnia_less_silica_eV": -0.461, "slab_gap_eV": 3.983, "highest_filled_state_shares": {"O": 0.96, "Si": 0.0, "Hf": 0.04, "Dy": 0.0, "Cs": 0.0}, "lowest_empty_state_shares": {"O": 0.61, "Si": 0.06, "Hf": 0.04, "Dy": 0.2, "Cs": 0.09}, "threshold_shift_V": -1.183, "largest_force_left_eV_per_angstrom": 0.332, "dopants": {"Cs": {"effective_coordination_number": 4.82, "oxygen_bond_angstrom": 3.02, "share_of_its_oxygens_on_Si": 0.55, "share_of_its_oxygens_on_Hf": 0.55}, "Dy": {"effective_coordination_number": 4.92, "oxygen_bond_angstrom": 2.257, "share_of_its_oxygens_on_Si": 0.46, "share_of_its_oxygens_on_Hf": 0.58}}, "Si_O_Si_bridges": 44, "oxygens_on_one_Si": 8, "O_O_bonds": 0}, "structure_from_the_learned_potentials": {"cell_angstrom": [10.5, 10.5, 29.0], "elements": "O Si Si O O Si Si O O Si O O Si O O O O O Si O O O O O O O O O Si O O Si O O O Si Si O O O Si O O O Si O O Si O O Si Si Si O Si O O O O Si O O Si Si Si O Si Si O O O O O O Hf O Hf Hf O O O O Hf Hf O Hf O O O O O O Hf Hf O O Hf Hf O O Hf O O Hf Hf O O O O Hf Hf O O Hf O O Hf O O O O O Hf O O Hf O Hf O Hf O O O O Hf O O O Hf O O O O Hf Dy Dy O O O O Dy O Dy Cs O O O O Dy Dy Cs O", "tags": "011101000001011010001111010101010000000011110111101000111001010111011001112211222121221112221211221122122221111211211122121212111222221211221121111111111111111111", "positions_angstrom": [[0.079, 10.281, 7.412], [8.022, 2.832, 11.386], [7.624, 5.452, 10.558], [1.251, 3.67, 9.583], [1.404, 2.57, 7.209], [6.597, 3.123, 8.874], [5.028, 10.358, 6.777], [2.867, 2.865, 5.098], [10.083, 4.404, 7.432], [9.795, 4.608, 5.821], [2.537, 8.238, 8.181], [7.541, 2.275, 9.923], [1.362, 2.436, 5.587], [8.801, 8.543, 11.356], [4.704, 0.199, 10.732], [9.0, 10.304, 5.253], [8.176, 6.693, 9.62], [5.268, 10.115, 8.356], [1.043, 3.939, 8.008], [8.203, 4.44, 5.469], [8.58, 9.185, 8.831], [7.17, 6.119, 11.947], [2.737, 1.39, 9.36], [0.484, 8.783, 9.884], [4.459, 1.349, 6.473], [1.119, 1.956, 11.446], [0.972, 0.906, 5.197], [4.013, 8.138, 10.229], [0.024, 10.211, 5.775], [0.209, 2.126, 13.802], [4.045, 9.175, 6.244], [4.208, 1.6, 10.079], [6.815, 3.069, 7.253], [0.403, 8.743, 5.254], [2.076, 5.134, 7.614], [9.358, 0.05, 8.465], [3.682, 5.298, 7.835], [0.218, 3.483, 5.06], [10.279, 6.094, 5.371], [7.656, 1.917, 5.134], [3.26, 6.651, 10.471], [1.746, 8.349, 14.956], [8.717, 4.277, 10.993], [3.567, 2.762, 11.11], [0.621, 7.326, 5.994], [3.95, 5.551, 9.436], [7.151, 2.959, 12.725], [5.037, 9.355, 9.84], [6.46, 8.731, 10.262], [2.228, 7.192, 5.783], [10.44, 8.646, 11.396], [4.264, 2.882, 5.944], [7.805, 0.562, 5.998], [8.265, 0.832, 7.544], [10.341, 1.041, 11.271], [5.207, 2.355, 9.109], [6.63, 4.632, 9.511], [6.435, 10.212, 5.994], [4.238, 3.925, 7.202], [2.107, 2.541, 10.352], [4.31, 6.599, 7.082], [1.697, 6.635, 9.913], [3.308, 7.849, 6.792], [1.106, 2.893, 14.921], [1.168, 7.728, 8.847], [9.967, 0.824, 9.726], [7.058, 3.302, 5.682], [7.953, 8.257, 9.969], [3.151, 6.283, 12.031], [5.545, 3.432, 5.065], [0.199, 7.421, 7.578], [0.253, 10.14, 12.05], [0.37, 7.488, 12.382], [9.708, 7.347, 20.268], [4.207, 3.792, 22.414], [0.325, 3.794, 23.889], [7.203, 9.438, 20.049], [9.488, 5.407, 16.126], [5.623, 5.546, 21.931], [3.093, 5.541, 22.126], [2.767, 0.29, 23.937], [3.404, 6.626, 17.091], [6.871, 2.041, 23.515], [10.282, 5.467, 19.618], [8.344, 5.542, 22.126], [6.872, 9.04, 23.515], [5.836, 5.822, 17.938], [1.637, 10.374, 19.964], [1.542, 4.803, 19.237], [8.016, 7.29, 23.938], [5.576, 3.794, 23.886], [5.62, 2.044, 21.929], [6.998, 4.178, 17.726], [1.622, 9.039, 23.516], [9.505, 3.803, 20.373], [4.083, 3.617, 20.31], [1.622, 5.54, 23.517], [4.208, 7.292, 22.416], [9.246, 8.94, 14.274], [0.433, 6.56, 16.883], [1.622, 2.041, 23.514], [0.326, 0.294, 23.888], [2.085, 4.077, 14.489], [9.459, 3.791, 22.414], [9.458, 7.293, 22.415], [0.325, 7.296, 23.891], [0.371, 2.045, 21.931], [6.828, 0.79, 19.664], [9.235, 0.162, 20.338], [10.45, 9.138, 19.47], [5.192, 7.713, 17.438], [3.094, 9.04, 22.126], [10.101, 5.522, 14.142], [2.05, 1.829, 19.976], [8.017, 0.29, 23.937], [8.915, 5.136, 18.119], [10.376, 1.436, 17.123], [1.571, 8.002, 19.021], [2.766, 7.288, 23.939], [3.093, 2.043, 22.125], [8.444, 8.929, 18.595], [8.343, 9.042, 22.126], [5.2, 2.144, 19.457], [2.768, 3.79, 23.94], [8.252, 6.86, 15.599], [9.457, 0.292, 22.413], [3.54, 9.12, 17.647], [8.59, 2.106, 19.709], [3.856, 7.302, 20.28], [4.207, 0.292, 22.414], [5.575, 0.296, 23.887], [0.373, 5.546, 21.932], [8.344, 2.042, 22.125], [5.575, 7.295, 23.89], [3.319, 9.131, 19.648], [0.372, 9.045, 21.93], [1.544, 1.516, 15.795], [5.549, 2.823, 17.591], [6.872, 5.54, 23.516], [5.622, 9.044, 21.932], [4.172, 0.396, 20.34], [3.253, 1.901, 18.529], [8.018, 3.79, 23.939], [1.875, 7.919, 16.938], [3.55, 5.442, 19.202], [8.622, 2.547, 14.434], [10.402, 3.372, 16.002], [9.035, 1.663, 11.954], [9.158, 0.706, 15.59], [7.765, 4.082, 15.802], [0.416, 10.183, 14.42], [0.306, 1.96, 19.007], [8.699, 7.029, 13.391], [5.071, 4.634, 13.641], [0.211, 9.826, 17.403], [6.197, 8.737, 16.163], [8.561, 2.153, 17.763], [5.654, 8.718, 19.105], [1.645, 6.248, 13.708], [8.345, 8.964, 16.298], [4.433, 0.857, 15.861], [6.964, 3.365, 19.63]]}, "structure_after_r2SCAN": {"cell_angstrom": [10.5, 10.5, 29.0], "elements": "O Si Si O O Si Si O O Si O O Si O O O O O Si O O O O O O O O O Si O O Si O O O Si Si O O O Si O O O Si O O Si O O Si Si Si O Si O O O O Si O O Si Si Si O Si Si O O O O O O Hf O Hf Hf O O O O Hf Hf O Hf O O O O O O Hf Hf O O Hf Hf O O Hf O O Hf Hf O O O O Hf Hf O O Hf O O Hf O O O O O Hf O O Hf O Hf O Hf O O O O Hf O O O Hf O O O O Hf Dy Dy O O O O Dy O Dy Cs O O O O Dy Dy Cs O", "tags": "011101000001011010001111010101010000000011110111101000111001010111011001112211222121221112221211221122122221111211211122121212111222221211221121111111111111111111", "positions_angstrom": [[0.079, 10.281, 7.412], [7.972, 2.815, 11.34], [7.601, 5.44, 10.522], [1.249, 3.654, 9.58], [1.404, 2.57, 7.209], [6.563, 3.12, 8.861], [5.028, 10.358, 6.777], [2.867, 2.865, 5.098], [10.083, 4.404, 7.432], [9.795, 4.608, 5.821], [2.537, 8.238, 8.181], [7.514, 2.262, 9.873], [1.362, 2.436, 5.587], [8.776, 8.543, 11.308], [4.707, 0.189, 10.731], [9.0, 10.304, 5.253], [8.172, 6.67, 9.578], [5.268, 10.115, 8.356], [1.043, 3.939, 8.008], [8.203, 4.44, 5.469], [8.58, 9.172, 8.792], [7.132, 6.119, 11.892], [2.723, 1.358, 9.353], [0.488, 8.784, 9.88], [4.459, 1.349, 6.473], [1.088, 1.935, 11.435], [0.972, 0.906, 5.197], [3.999, 8.143, 10.221], [0.024, 10.211, 5.775], [0.023, 2.169, 13.693], [4.045, 9.175, 6.244], [4.194, 1.583, 10.072], [6.815, 3.069, 7.253], [0.403, 8.743, 5.254], [2.076, 5.134, 7.614], [9.358, 0.05, 8.465], [3.682, 5.298, 7.835], [0.218, 3.483, 5.06], [10.279, 6.094, 5.371], [7.656, 1.917, 5.134], [3.257, 6.65, 10.458], [1.48, 8.161, 14.92], [8.686, 4.257, 10.958], [3.542, 2.724, 11.11], [0.621, 7.326, 5.994], [3.951, 5.551, 9.429], [7.058, 2.957, 12.644], [5.034, 9.346, 9.831], [6.45, 8.699, 10.216], [2.228, 7.192, 5.783], [10.407, 8.642, 11.38], [4.264, 2.882, 5.944], [7.805, 0.562, 5.998], [8.265, 0.832, 7.544], [10.296, 1.032, 11.29], [5.17, 2.354, 9.093], [6.594, 4.627, 9.486], [6.435, 10.212, 5.994], [4.238, 3.925, 7.202], [2.085, 2.506, 10.347], [4.31, 6.599, 7.082], [1.695, 6.625, 9.892], [3.308, 7.849, 6.792], [0.976, 2.872, 14.8], [1.167, 7.732, 8.846], [9.97, 0.813, 9.725], [7.058, 3.302, 5.682], [7.947, 8.237, 9.926], [3.147, 6.286, 12.008], [5.545, 3.432, 5.065], [0.199, 7.421, 7.578], [0.214, 10.127, 12.056], [0.319, 7.458, 12.334], [9.588, 7.434, 20.027], [4.106, 3.937, 22.161], [0.224, 3.94, 23.635], [7.064, 9.571, 19.834], [9.383, 5.393, 16.089], [5.522, 5.692, 21.678], [2.992, 5.687, 21.873], [2.666, 0.436, 23.683], [3.167, 6.611, 17.005], [6.77, 2.186, 23.261], [10.221, 5.572, 19.33], [8.243, 5.687, 21.873], [6.771, 9.185, 23.261], [5.594, 5.877, 17.789], [1.513, 10.619, 19.723], [1.441, 4.477, 19.323], [7.915, 7.435, 23.685], [5.475, 3.94, 23.633], [5.519, 2.19, 21.676], [6.789, 4.275, 17.544], [1.521, 9.184, 23.263], [9.357, 3.953, 20.134], [3.997, 3.736, 20.075], [1.52, 5.686, 23.264], [4.107, 7.437, 22.162], [9.073, 8.952, 14.138], [0.311, 6.361, 17.24], [1.52, 2.186, 23.261], [0.225, 0.44, 23.634], [1.988, 4.03, 14.377], [9.358, 3.937, 22.161], [9.357, 7.438, 22.161], [0.224, 7.441, 23.637], [0.27, 2.19, 21.678], [6.722, 0.916, 19.446], [9.114, 0.308, 20.105], [10.344, 9.275, 19.33], [4.955, 7.76, 17.296], [2.993, 9.186, 21.873], [10.082, 5.551, 14.134], [1.826, 2.277, 19.721], [7.916, 0.435, 23.684], [8.68, 5.13, 17.998], [10.223, 1.422, 16.968], [1.446, 8.077, 18.985], [2.665, 7.434, 23.686], [2.992, 2.188, 21.872], [8.346, 9.08, 18.394], [8.242, 9.187, 21.873], [5.062, 2.218, 19.23], [2.666, 3.936, 23.687], [8.266, 6.922, 15.561], [9.356, 0.438, 22.16], [3.302, 9.143, 17.44], [8.451, 2.246, 19.471], [3.792, 7.473, 20.024], [4.106, 0.437, 22.16], [5.474, 0.441, 23.634], [0.272, 5.691, 21.679], [8.243, 2.188, 21.871], [5.474, 7.44, 23.636], [3.144, 9.335, 19.467], [0.271, 9.19, 21.677], [1.391, 1.474, 15.633], [5.436, 2.839, 17.333], [6.771, 5.686, 23.263], [5.521, 9.19, 21.678], [4.168, 0.471, 20.095], [3.09, 2.024, 18.338], [7.916, 3.936, 23.686], [1.652, 7.905, 16.918], [3.362, 5.554, 19.108], [8.475, 2.535, 14.398], [10.288, 3.361, 15.898], [8.94, 1.615, 11.894], [8.993, 0.66, 15.457], [7.671, 4.194, 15.634], [0.271, 10.101, 14.426], [0.083, 2.093, 18.769], [8.66, 7.008, 13.348], [5.022, 4.664, 13.643], [0.156, 9.785, 17.168], [5.969, 8.625, 15.918], [8.385, 2.16, 17.512], [5.568, 8.884, 18.805], [1.604, 6.22, 13.658], [8.086, 9.02, 16.153], [4.248, 0.881, 15.664], [6.797, 3.472, 19.401]]}, "notes_on_the_results": {"known_limit": "Where our DFT code holds a lanthanide's 4f shell in the core, it uses pslibrary's PAW files with an added f projector. That projector was set by agreement with VASP, so a repeat in VASP isn't wholly independent. "}, "run_times": ["melt and quench of 2 cells with the learned potential PET-MAD, 64 runs (162 atoms): 1,912 to 5,877 s each on 4 vCPUs (AMD EPYC, Intel Xeon).", "r²SCAN relaxation in our DFT code, 126 runs (162 atoms): 134 to 1,678 s each on 16 vCPUs (AMD EPYC, Intel Xeon).", "HSE06 single point in our DFT code, 4 runs (162 atoms): 499 to 772 s each on 16 vCPUs (AMD EPYC)."]}